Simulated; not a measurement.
{"formula": "Y11Zn4Al9", "space_group": "Cmmm", "property": "Bader charges", "method": {"name": "r²SCAN, with Bader's analysis of the density", "program": "our DFT code", "known_error": "In our tests on over 100 crystals, our DFT code's and VASP's mean charges of an element differed by 0.01 e in the median, and by about 0.3 e at most, in perchlorates, where our DFT code's match a calculation with all the electrons."}, "notes": ["Sites are numbered by element in the order of the structure's list, and are given only where an element's atoms differ by 0.05 e or more.", "A Bader charge is not an oxidation state: in a salt it's usually smaller, and in an alloy it also counts how the atoms share the space.", "Our own script averages the atoms' charges, and gives any maximum of the density on a bond between two like atoms of a non-metal or metalloid to those atoms.", "Electrons between the atoms, as in an electride, count as an atom's unless the density has a maximum there."], "structure": {"cell": {"a": 14.083, "b": 21.197, "c": 3.628}, "sites": [["Y", "2a", 0, 0, 0], ["Y", "4g", 0.3031, 0, 0], ["Y", "4i", 0, 0.1629, 0], ["Y", "4i", 0, 0.3693, 0], ["Y", "8p", 0.2326, 0.176, 0], ["Zn", "8q", 0.1541, 0.3982, 0.5], ["Al", "2c", 0.5, 0, 0.5], ["Al", "8q", 0.1016, 0.2676, 0.5], ["Al", "8q", 0.1472, 0.0702, 0.5]], "relaxed_in": "r²SCAN", "starting_structure": "a calculated one from the Alexandria database"}, "values": {"mean_charges_e": {"Y": 1.4, "Zn": -1.42, "Al": -1.08}, "charges_of_unlike_sites_e": {"Y1": 1.35, "Y2": 1.51, "Y3": 1.33, "Y4": 1.51, "Y5": 1.33, "Al1": -0.56, "Al2": -1.15, "Al3": -1.13}, "mean_basin_volumes_Å3": {"Y": 17.5, "Zn": 23.8, "Al": 28.2}}, "ground_state": {"method": "r²SCAN", "program": "our DFT code", "energy_above_hull_meV_per_atom": 50, "magnetic_order": "none"}, "run_times": {"this_property": ["Our DFT code, r²SCAN single point with Bader charges (24 atoms, 168 k-points): 24 s on 16 vCPUs (AMD EPYC)."]}}